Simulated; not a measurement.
{"formula": "Na4Li5(BO3)3", "space_group": "C2/c", "property": "electronic permittivity and Born charges", "method": {"name": "HSE06 perturbation theory, with the ions held, on the structure from r²SCAN", "program": "dft", "known_error": "In our tests of HSE06 on 19 crystals without moments, the electronic permittivity was typically 2% from the measured one, and at worst 35% too low."}, "notes": ["The indices and the reflectance, at normal incidence, hold well below the gap and above the vibrations, and the polarisability is by Clausius and Mossotti's relation. A single permittivity is a mean over directions, and the single index and the reflectance follow from the mean electronic permittivity. The principal indices are listed lowest first, and the birefringence is their spread.", "Tensors have x along a and y in the plane of a and b, and a Born tensor is that of the atom at its site's listed position, with a row for each direction of the field. An element's sites are numbered in the structure's order.", "The structure's stability wasn't tested in HSE06.", "The remaining notes are on the crystal's structure and ground state.", "The gap in r²SCAN is typically 20 to 30% too narrow, by our tests."], "values": {"electronic_permittivity": 2.37, "refractive_index": 1.54, "principal_refractive_indices": [1.532, 1.533, 1.556], "birefringence": 0.024, "reflectance_below_the_gap": 0.045, "electronic_polarisability_Å3_per_formula_unit": 15.7, "electronic_permittivity_tensor": [[2.37, 0, -0.03], [0, 2.35, 0], [-0.03, 0, 2.41]], "born_charges_e": [{"site": "Na1", "mean": 1.11, "tensor": [[1.07, -0.01, -0.02], [-0.02, 1.16, -0.02], [-0.02, 0.02, 1.11]]}, {"site": "Na2", "mean": 1.05, "tensor": [[1.1, 0.06, 0.01], [0.04, 0.96, -0.08], [-0.01, -0.1, 1.08]]}, {"site": "Li1", "mean": 0.99, "tensor": [[0.9, 0, 0.11], [0, 1.13, 0], [0.13, 0, 0.93]]}, {"site": "Li2", "mean": 0.97, "tensor": [[0.96, 0.07, -0.04], [0, 0.94, 0.02], [-0.02, -0.09, 1.02]]}, {"site": "Li3", "mean": 0.98, "tensor": [[1.01, -0.05, -0.03], [-0.07, 0.96, 0.01], [0.03, 0.06, 0.97]]}, {"site": "B1", "mean": 1.83, "tensor": [[0.98, 0, -0.91], [0, 2.69, 0], [-0.91, 0, 1.84]]}, {"site": "B2", "mean": 1.83, "tensor": [[2.22, -0.64, -0.15], [-0.61, 1.07, -0.47], [-0.13, -0.55, 2.2]]}, {"site": "O1", "mean": -1.65, "tensor": [[-1.12, 0, 0.13], [0, -2.5, 0], [0.12, 0, -1.34]]}, {"site": "O2", "mean": -1.63, "tensor": [[-1.42, -0.14, 0.42], [-0.17, -1.65, 0.34], [0.38, 0.28, -1.82]]}, {"site": "O3", "mean": -1.66, "tensor": [[-2.03, 0.11, 0.43], [0.18, -1.33, -0.06], [0.39, 0.02, -1.63]]}, {"site": "O4", "mean": -1.62, "tensor": [[-1.35, 0.04, 0.03], [0.03, -1.33, 0.29], [0.06, 0.25, -2.18]]}, {"site": "O5", "mean": -1.62, "tensor": [[-1.94, -0.43, -0.32], [-0.37, -1.44, -0.21], [-0.34, -0.26, -1.47]]}]}, "structure": {"cell": {"a": 12.369, "b": 7.299, "c": 9.73, "beta": 107.62}, "sites": [["Na", "8f", 0.1213, 0.2422, 0.0152], ["Na", "8f", 0.2215, 0.4448, 0.2849], ["Li", "4e", 0, 0.2782, 0.25], ["Li", "8f", 0.0455, 0.0312, 0.6397], ["Li", "8f", 0.0928, 0.3898, 0.5116], ["B", "4e", 0, 0.6049, 0.25], ["B", "8f", 0.1676, 0.0845, 0.4039], ["O", "4e", 0, 0.7929, 0.25], ["O", "8f", 0.0275, 0.4943, 0.6448], ["O", "8f", 0.0879, 0.1205, 0.4763], ["O", "8f", 0.1456, 0.1463, 0.2631], ["O", "8f", 0.2365, 0.4855, 0.0291]], "relaxed_in": "r²SCAN", "starting_structure": "a measured one from the Crystallography Open Database"}, "ground_state": {"method": "r²SCAN", "program": "dft", "energy_above_hull_meV_per_atom": 0, "magnetic_order": "none"}, "run_times": {"this_property": ["HSE06 single point (42 atoms, 9 k-points): 70 s on 16 vCPUs (AMD EPYC).", "HSE06 DFPT permittivity and Born charges with their ground state (42 atoms, 9 k-points): 11 min on 16 vCPUs (AMD EPYC).", "Together these used 3.4 vCPU-hours."]}}